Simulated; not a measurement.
{"formula": "La2SnP", "space_group": "Cmcm", "property": "electric field gradients and quadrupole couplings", "method": {"name": "r²SCAN+rVV10", "program": "dft", "known_error": "In our tests on 74 crystals, 83 quadrupole couplings of various elements lay typically 10% from the measured ones, and within 25% four times in five, though small ones can be far off."}, "notes": ["The gradients are for atoms at rest. Vzz is the tensor's principal value of largest size. A coupling is the size of eQVzz/h, for the isotope's tabulated quadrupole moment Q (Stone, IAEA, INDC(NDS)-0833, 2021). A site's number counts its element's sites in the structure's order.", "Spin–orbit coupling is left out, which can move the gradients at and beside Sn. In our tests it moved some heavy elements' by next to nothing, and Bi's in Bi₂Se₃ by over half."], "caution": "Some of these results are doubtful; see the notes after them.", "structure": {"cell": {"a": 4.523, "b": 24.31, "c": 4.348}, "sites": [["La", "4c", 0, 0.0716, 0.25], ["La", "4c", 0, 0.3095, 0.25], ["Sn", "4c", 0, 0.4584, 0.25], ["P", "4c", 0, 0.1898, 0.25]], "relaxed_in": "r²SCAN+rVV10", "starting_structure": "a calculated one from the Alexandria database"}, "values": {"sites": {"La1": {"Vzz_1e21_V_per_m2": -3.91, "asymmetry": 0.95, "Vzz_axis": "along b (towards a neighbouring P)", "isotope": "139La", "quadrupole_coupling_size_MHz": 19.5, "highest_NQR_line_MHz": 3.77}, "La2": {"Vzz_1e21_V_per_m2": 2.01, "asymmetry": 0.38, "Vzz_axis": "along b (towards a neighbouring P)", "isotope": "139La", "quadrupole_coupling_size_MHz": 10.0, "highest_NQR_line_MHz": 2.12}, "Sn": {"Vzz_1e21_V_per_m2": -19.7, "asymmetry": 0.01}, "P": {"Vzz_1e21_V_per_m2": -2.69, "asymmetry": 0.06}}}, "ground_state": {"method": "r²SCAN+rVV10", "program": "dft", "energy_above_hull_meV_per_atom": 27, "magnetic_order": "none"}, "notes_on_the_results": {"notes": ["At Sn and P, a coarser mesh of k-points may change the gradient by up to a quarter, or by 0.04 × 10²¹ V/m² where it is small.", "Where the asymmetry is near 1, Vzz's sign and axis say little."]}, "run_times": {"this_property": ["r²SCAN+rVV10 single point with electric field gradients, 2 runs (8 atoms): 17 s (800 k-points) and 26 s (1,728 k-points) on 16 vCPUs (AMD EPYC)."]}}